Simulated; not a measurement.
{"formula": "Ba2ScHO3", "space_group": "I4mm", "property": "phonon spectrum", "method": {"name": "harmonic phonons by finite displacements in r²SCAN", "program": "The DFT code for the forces and phonopy 4.13 for the interpolation, with our own scripts for the force constants and sums", "known_error": "In our tests of r²SCAN on insulators without moments, the highest optical frequency at Γ, without any longitudinal shift, was typically 1.3% from the measured one (91 crystals) and the entropy at 298 K 1.2% (62), with nine in ten within about 6 and 4%, but one soft polar mode was 30% too low."}, "notes": ["The force constants are from frozen waves at 10 distinct wavevectors, on a superlattice that is at least 11 Å across.", "The LO–TO splitting is from Born charges and ε∞ found by perturbation theory with r²SCAN.", "The optical frequencies at Γ are without the shift of the longitudinal modes.", "The sums over the modes are given whether or not the crystal survives to each temperature, and leave out anharmonicity and thermal expansion.", "An instability between the calculated wavevectors could be missed, as could a weak one to a uniform strain.", "The Debye temperature is that of a Debye spectrum with the same mean frequency, and can lie far from the usual one, which rests on the sound waves.", "The dispersion's lines are in the reciprocal axes of the conventional cell, and run from Γ up to the wave that doubles the primitive cell. A point with * is interpolated, which is least sure for the lowest branches, and can make a real mode imaginary. At ζ = 0 the longitudinal modes have their shift for that direction.", "Wavevectors q are in the reciprocal axes of the conventional cell.", "The remaining notes are on the crystal's structure and ground state.", "The gap in r²SCAN is typically 20 to 30% too narrow, by our tests."], "caution": "The crystal's structure or ground state is in some doubt; see the notes after the results.", "values": {"has_imaginary_modes": false, "highest_frequency_cm-1": 968, "optical_frequencies_at_gamma_cm-1": [84, 84, 148, 148, 153, 173, 220, 220, 252, 304, 304, 390, 466, 466, 483, 620, 620, 895], "highest_longitudinal_frequency_at_gamma_cm-1": 968, "frequencies_at_zone_boundary_cm-1": {"q = (0, 0, 1)": [42, 42, 78, 78, 94, 132, 141, 141, 197, 225, 225, 251, 303, 303, 436, 467, 467, 574, 619, 619, 963], "q = (1/2, 0, 1/2)": [78, 83, 87, 95, 106, 134, 166, 168, 185, 257, 288, 311, 316, 324, 432, 449, 460, 605, 650, 760, 895], "q = (1/2, 1/2, 0)": [83, 83, 99, 101, 108, 123, 139, 167, 181, 237, 273, 286, 376, 378, 427, 464, 465, 648, 648, 652, 885]}, "dispersion_cm-1": {"(ζ, 0, 0)": {"ζ = 0": [0, 0, 0, 84, 88, 148, 153, 173, 187, 220, 221, 252, 304, 373, 390, 466, 483, 548, 620, 730, 895], "ζ = 1/4*": [52, 61, 84, 89, 94, 127, 157, 162, 206, 240, 260, 274, 310, 355, 400, 461, 461, 595, 633, 744, 892], "ζ = 1/2": [78, 80, 87, 100, 107, 130, 166, 168, 186, 257, 288, 313, 316, 321, 436, 449, 457, 605, 650, 760, 894], "ζ = 3/4*": [62, 70, 80, 88, 116, 126, 154, 157, 191, 243, 252, 279, 309, 352, 406, 463, 469, 574, 634, 716, 925], "ζ = 1": [42, 42, 78, 78, 94, 132, 141, 141, 197, 225, 225, 251, 303, 303, 436, 467, 467, 574, 619, 619, 963]}, "(ζ, ζ, 0)": {"ζ = 0": [0, 0, 0, 84, 88, 148, 153, 173, 187, 220, 221, 252, 304, 373, 390, 466, 483, 548, 620, 730, 895], "ζ = 1/8*": [34, 42, 74, 86, 87, 135, 150, 166, 210, 225, 249, 256, 311, 368, 390, 466, 467, 584, 624, 733, 893], "ζ = 1/4": [68, 70, 85, 93, 104, 120, 155, 162, 228, 230, 263, 300, 332, 338, 412, 458, 466, 626, 635, 723, 889], "ζ = 3/8*": [81, 84, 94, 98, 103, 122, 153, 163, 202, 232, 270, 304, 353, 363, 425, 460, 466, 644, 646, 679, 886], "ζ = 1/2": [83, 83, 99, 101, 108, 123, 139, 167, 181, 237, 273, 286, 376, 378, 427, 464, 465, 648, 648, 652, 885]}, "(0, 0, ζ)": {"ζ = 0": [0, 0, 0, 84, 84, 148, 148, 153, 204, 220, 220, 252, 304, 304, 437, 466, 466, 587, 620, 620, 968], "ζ = 1/4*": [15, 15, 30, 83, 83, 147, 147, 151, 203, 221, 221, 251, 304, 304, 437, 467, 467, 585, 620, 620, 967], "ζ = 1/2": [28, 28, 59, 82, 82, 144, 144, 146, 200, 223, 223, 251, 304, 304, 437, 467, 467, 581, 620, 620, 965], "ζ = 3/4*": [38, 38, 80, 80, 83, 138, 142, 142, 198, 224, 224, 251, 303, 303, 436, 467, 467, 576, 619, 619, 964], "ζ = 1": [42, 42, 78, 78, 94, 132, 141, 141, 197, 225, 225, 251, 303, 303, 436, 467, 467, 574, 619, 619, 963]}}, "density_of_states": {"bin_width_cm-1": 50, "percent_of_modes": [1, 18, 11, 10, 7, 8, 8, 3, 4, 9, 0, 1, 8, 1, 3, 0, 0, 3, 2, 0]}, "mean_frequency_cm-1": 322, "mean_frequency_by_element_cm-1": {"Ba": 103, "Sc": 299, "O": 338, "H": 731}, "debye_temperature_of_the_mean_frequency_K": 617, "widest_gap_cm-1": 125, "branch_groups": [{"branches": 8, "range_cm-1": [0, 173], "kinetic_energy_percent": {"Ba": 72, "O": 22}}, {"branches": 6, "range_cm-1": [181, 378], "kinetic_energy_percent": {"O": 63, "Sc": 33}}, {"branches": 1, "range_cm-1": [386, 437], "kinetic_energy_percent": {"O": 74, "Sc": 23}}, {"branches": 2, "range_cm-1": [449, 483], "kinetic_energy_percent": {"O": 83, "Sc": 14}}, {"branches": 3, "range_cm-1": [548, 760], "kinetic_energy_percent": {"H": 64, "O": 34}}, {"branches": 1, "range_cm-1": [885, 968], "kinetic_energy_percent": {"H": 95}}], "zero_point_energy_meV_per_atom": 59.8, "vibrational_free_energy_meV_per_atom": {"50 K": 59, "100 K": 57, "200 K": 44, "298 K": 23, "600 K": -78, "1000 K": -269}, "vibrational_entropy_J_per_K_mol_atoms": {"50 K": 2.4, "100 K": 7.6, "200 K": 16.8, "298 K": 24.1, "600 K": 39.3, "1000 K": 51.5}, "isochoric_heat_capacity_J_per_K_mol_atoms": {"50 K": 4.9, "100 K": 10.2, "200 K": 16.5, "298 K": 19.8, "600 K": 23.3, "1000 K": 24.3}, "isochoric_specific_heat_at_298_K_J_per_g_K": 0.376, "mean_on_site_force_constant_N_per_m": {"Ba": 104, "Sc": 275, "O": 131, "H": 33}, "rms_displacement_along_one_axis_at_298_K_Å": {"Ba": 0.085, "Sc": 0.072, "O": 0.1, "H": 0.171}, "rms_displacement_along_one_axis_at_0_K_Å": {"Ba": 0.037, "Sc": 0.04, "O": 0.063, "H": 0.156}, "rms_displacement_by_axis_at_298_K_Å": {"Ba": {"c": 0.08, "perpendicular to c": 0.088}, "Sc": {"c": 0.084, "perpendicular to c": 0.065}, "O": {"c": 0.104, "perpendicular to c": 0.098}, "H": {"c": 0.151, "perpendicular to c": 0.18}}}, "structure": {"cell": {"a": 4.154, "c": 13.579}, "sites": [["Ba", "2a", 0, 0, 0], ["Ba", "2a", 0, 0, 0.2732], ["Sc", "2a", 0, 0, 0.6243], ["O", "2a", 0, 0, 0.4756], ["O", "4b", 0, 0.5, 0.1433], ["H", "2a", 0, 0, 0.7999]], "relaxed_in": "r²SCAN", "starting_structure": "a calculated one, made by putting other elements into a structure from the Materials Project or the Crystallography Open Database and relaxing it with the learned potential PET-OMat"}, "ground_state": {"method": "r²SCAN", "program": "dft", "energy_above_hull_meV_per_atom": 12, "magnetic_order": "none"}, "notes_on_the_results": {"notes": ["The zone's boundary is listed only where a wave doubles the cell. The softest mode there has 76% of its kinetic energy on Ba, 12% on Sc and 12% on O, and moves the atoms mostly perpendicular to c.", "The remaining notes are on the crystal's structure and ground state.", "The crystal lies 12 meV per atom above another structure of this formula, one built by analogy with a form of Ba₂ScO₃F, in space group P4/nmm."]}, "run_times": {"this_property": ["r²SCAN single point, 40 runs: from 11 s (7 atoms, 128 k-points) to 39 s (14 atoms, 64 k-points) on 4 vCPUs (Intel Xeon), summing to 17 min.", "r²SCAN single point, 44 runs (28 atoms, 32 k-points): 8 to 26 s each on 16 vCPUs, summing to 14 min.", "r²SCAN DFPT permittivity and Born charges with their ground state (7 atoms, 72 k-points, further k-points of its own for the field's response): 17 s on 4 vCPUs (Intel Xeon).", "phonopy, phonon spectrum and thermal properties from given force constants (7 atoms): 2 s on 4 vCPUs (AMD EPYC).", "phonopy, phonon density of states from given force constants (7 atoms): 2 s on 4 vCPUs (AMD EPYC).", "phonopy, phonon dispersion from given force constants (7 atoms): 1 s on 4 vCPUs (AMD EPYC).", "Together these used 4.8 vCPU-hours."]}}